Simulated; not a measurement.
{"formula": "KNaOsO4", "space_group": "I-4", "property": "spin–orbit splittings at the band edges", "method": {"name": "r²SCAN with spin–orbit coupling", "program": "dft", "known_error": "In our tests on 11 semiconductors with no atom heavier than tellurium, r²SCAN's split-off energies were typically 5% under the measured ones (in Carrier and Wei, arXiv:cond-mat/0403409), while its gaps are usually too narrow, and its spin splittings have had only one test against measurement (Sakano et al., arXiv:1205.3005)."}, "notes": ["The bands, and so the gap, were made self-consistent with spin–orbit coupling, with no atom moved.", "Coordinates of k are in the reciprocal axes of the conventional cell.", "The remaining notes are on the crystal's structure and ground state.", "The gap in r²SCAN is typically 20 to 30% too narrow, by our tests."], "caution": "Some of these results are doubtful; see the notes after them.", "values": {"r²SCAN_gap_without_the_coupling_eV": 1.47, "r²SCAN_gap_with_the_coupling_eV": 1.42, "valence_top_at": "near k = (0.17, 0.17, 0)", "conduction_bottom_at": "near k = (0.02, 0.06, 1)", "valence_spin_splitting_meV": 48, "conduction_spin_splitting_meV": 27, "conduction_spin_splitting_coefficient_α_eV_Å": 0.19}, "structure": {"cell": {"a": 6.008, "c": 7.464}, "sites": [["K", "2a", 0, 0, 0], ["Na", "2b", 0, 0, 0.5], ["Os", "2c", 0, 0.5, 0.25], ["O", "8g", 0.1595, 0.2688, 0.3233]], "relaxed_in": "r²SCAN", "starting_structure": "a calculated one from the Alexandria database"}, "ground_state": {"method": "r²SCAN", "program": "dft", "energy_above_hull_meV_per_atom": 98, "magnetic_order": "none"}, "notes_on_the_results": {"notes": ["r²SCAN's gap with the coupling, 1.42 eV, is well under HSE06's with spin–orbit coupling, 2.54, which can make the spin splittings many times too large.", "Without the coupling, neither edge is a threefold level that lies clear of the other bands, so no split-off energy is given.", "Spins at the valence edge: the band's two branches lie 48 meV apart. The edge is a valley away from the k-points at which time reversal makes them meet, so it has no linear coefficient. Of such points the band comes nearest to the edge at Γ, 21 meV lower, near which its branches part by 2αk, with α of 0.12 eV Å across [0 0 1] and next to nothing along it.", "Spins at the conduction edge: the band's two branches lie 27 meV apart. The edge lies 0.069 Å⁻¹ from the zone-boundary point k = (0, 0, 1), where time reversal makes them meet, and 6.3 meV lower than the band there. Near that point they part by 2αk, with a linear coefficient α of 0.19 eV Å across [0 0 1] and next to nothing along it. The spins turn the opposite way to k as k goes round the point, in Dresselhaus's pattern. Their component along any one axis makes up at most 50% of their squared length, with each direction of k weighted by its splitting squared. Rashba's pattern makes up 0% of the spins' squared length, with the same weights."]}, "run_times": {"this_property": ["r²SCAN+SOC single point with band energies (7 atoms, 4×4×4 k-mesh, with a search for the band edges over many further k-points): 9 s on 16 vCPUs (Intel Xeon)."]}}